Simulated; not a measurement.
{"property": "adsorption energy beyond DFT", "adsorbate": "AlCl3", "adsorbate_name": "aluminium trichloride", "adsorbate_formula": "AlCl3", "surface": "TiN(111), with a full layer of NH in the places of the next N", "series": ["Adsorption of the methylaluminium chlorides on TiN(111), with a full layer of NH in the places of the next N, changing the number of Cl", "Adsorption of compounds of Al on TiN(111), with a full layer of NH in the places of the next N, changing the ligands", "Adsorption of the compounds MCl3 on TiN(111), with a full layer of NH in the places of the next N, changing the central atom M", "Adsorption of AlCl3 on NHx-ended nitrides, changing the nitride", "Adsorption of AlCl3 on TiN(111), changing how the surface is ended"], "definition": "The energy of the slab with one adsorbate, less those of the relaxed clean slab and the free adsorbate, so that a negative one means binding. It has no zero-point, thermal or spin–orbit term.", "slab": "The slab was cut from the bulk crystal, with 7 atomic layers, of which 4 are Ti. The lowest 3 are held at the bulk's places. A held layer of O covers its back. Its cell has 48 Ti, 48 N, 12 H and 12 O, and one adsorbate on one side, which is 1.08 per nm².", "structures": "A value beyond DFT is from single points on r²SCAN+rVV10's lattice and structures, and not at its own minimum. The structure with the adsorbate is the lowest found in which it stays whole, from poses that learned potentials proposed. Its Al is bonded to 1 N of the surface. It accepts 6 hydrogen bonds. Within the slab 1 N–H bond opened and 1 N–H bond formed.", "methods": {"RPA": "Exact exchange and the RPA's correlation on PBEsol's orbitals, with PAW, cutoffs of 570 eV for the orbitals and 200 eV for the response, and the DFT code's own corrections for that cutoff and for the mesh. It takes the whole slab, without spin, in a cell 26 Å high, with a shifted 2×2 mesh, and the free adsorbate in a box. The slab has Fermi–Dirac smearing of 0.1 eV.", "the functionals": "Plane-wave PAW DFT, with a dipole correction and Gaussian smearing of 0.2 eV, extrapolated to none. r²SCAN+rVV10 relaxed the slabs at a cutoff of 570 eV with a shifted 2×2 mesh, and their energies are single points with a shifted 3×3 mesh. rev-vdW-DF2 and vdW-DF2 each relaxed the lowest structure and its references again, with no search of its own (so a looser form may be lower in it) and with the slab scaled to its own lattice, at 510 eV (570 for vdW-DF2). The free adsorbate is in a box, at Γ with 0.01 eV of smearing. The DFT code's cutoffs are the middle of a smooth edge, and its single points have its search for lower electronic states. The slab's runs have no spin."}, "known_errors": {"beyond DFT": "This sort of face and adsorbate is unchecked against measurements. In tests of convergence alone, a finer mesh or a higher response cutoff moved the RPA by 0.01 eV (1%) on average.", "the functionals": "This sort of face wasn't checked against measurements. On others r²SCAN+rVV10 mostly bound small adsorbates too strongly, with mean errors of 23% for atoms, radicals and CO on bare metals, 31% for other molecules there and 41% on bare conducting compounds. Against the RPA on its own structures, on Cu, Ru, Mo and TiN, r²SCAN+rVV10 bound molecules more strongly by 0.42 eV on average (44%, in 38 cases), and atoms and radicals by 0.45 eV (12%, in 17). rev-vdW-DF2 did so by 21% and 13%. In 70 random cases, two searches that were at least as thorough as this one differed by over 0.05 eV in five (by up to 1.2 eV, or about 50%), and in a sixth only one of them found a minimum with the molecule whole. So a lower structure is missed in a few per cent or more. In 25 cases, 1.3 to 2 times the area moved the energy by 0.02 eV on average (1%), and 0.19 at most. On ten metallic faces two more held layers moved CO's and O's energies by 0.06 eV on average (2%), and by 0.13 at most."}, "notes": ["The full, ordered layer is an idealised ending.", "The energies count from a single molecule, but its vapour can be largely dimers or larger clusters, from which it would bind less strongly."], "adsorption_energy_eV": {"RPA": -2.1, "r²SCAN+rVV10": -2.37, "rev-vdW-DF2": -2.15, "vdW-DF2": -1.74}, "agreement": "All the methods agree on the sign.", "structure": {"about": "In Å, from the slab's nearest atom, with z along the outward normal.", "cell_ang": [[10.347, 0.0, 0.0], [-5.174, 8.961, 0.0], [0.0, 0.0, 31.0]], "adsorbate": ["Al 0.03 0.00 1.86", "Cl 2.02 -0.07 2.73", "Cl -1.04 -1.67 2.74", "Cl -0.86 1.78 2.76"], "nearest_atoms_of_the_slab": ["N 0.00 0.00 0.00", "H -2.06 1.93 0.80", "H 2.60 -1.41 0.92", "H -2.51 -1.57 0.92", "H -0.04 3.01 0.92", "H 2.60 1.40 0.92", "H -0.10 -2.97 0.92", "N -2.61 1.42 0.10", "N 2.59 -1.49 -0.09", "N -0.03 3.00 -0.10", "N -2.61 -1.50 -0.10", "H -3.24 0.89 0.71", "N 2.58 1.50 -0.09", "N -0.01 -2.99 -0.09", "Ti 0.85 -1.47 -1.10", "Ti 0.84 1.49 -1.10", "Ti -1.68 -0.03 -1.14", "H 5.02 -0.01 0.93", "H -2.59 -4.46 0.93", "H -2.59 4.48 0.93"]}, "run_times": ["the RPA on PBEsol's orbitals, in the DFT code, 2 runs (120 to 124 atoms): 188 to 191 s each on one H200.", "the RPA on PBEsol's orbitals, for the free adsorbate, in the DFT code (4 atoms): 21 s on one H100."]}